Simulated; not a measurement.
{"formula": "K2SiF6", "space_group": "Fm-3m", "property": "Seebeck coefficient against doping and temperature", "of": {"carriers": "holes"}, "method": {"name": "Boltzmann equation at a constant relaxation time, on r²SCAN's bands with spin–orbit coupling", "program": "The DFT code and BoltzTraP2 26.3.1", "known_error": "In our only tests with gaps over 1 eV in r²SCAN, on three oxides and TiCoSb, whose gaps reach 2.2 eV, it fell short of all 14 measured coefficients, typically by a third."}, "notes": ["BoltzTraP2 interpolated the bands from 37 k-points that symmetry leaves distinct, and misses further points near the edges by about 1 meV.", "Each mass is that of one parabolic band with as many holes and the same conductivity or Seebeck coefficient.", "While one sign of carrier conducts, the coefficient depends on how the relaxation time changes with energy, and not on its length. The second set of values has scattering in proportion to the density of states, which in doped crystals missed measurements by more, nearly always falling short, and sometimes had the wrong sign.", "Doping only moves the Fermi level in the static crystal's bands, which is crude at 10²¹ per cm³. Phonon drag and polarons are left out, and whether the crystal can be so doped or so heated isn't calculated.", "The remaining notes are on the crystal's structure and ground state.", "The gap of a halide in r²SCAN is typically 25 to 35% too narrow, by our tests."], "caution": "Some of these results are doubtful; see the notes after them.", "structure": {"cell": {"a": 8.041}, "sites": [["K", "8c", 0.25, 0.25, 0.25], ["Si", "4a", 0, 0, 0], ["F", "24e", 0.2109, 0, 0]], "relaxed_in": "r²SCAN", "starting_structure": "a measured one from the Crystallography Open Database"}, "values": {"net_doping_per_cm3": [1e+18, 1e+19, 1e+20, 1e+21], "seebeck_coefficient_microvolt_per_K": {"300 K": [854, 655, 457, 259], "600 K": [896, 697, 499, 300], "900 K": [911, 713, 514, 315]}, "seebeck_coefficient_with_scattering_by_density_of_states_microvolt_per_K": {"300 K": [812, 613, 416, 223], "600 K": [877, 679, 480, 282], "900 K": [902, 703, 505, 306]}, "conductivity_over_relaxation_time_1e18_per_ohm_m_s": {"300 K": [0.0027, 0.027, 0.27, 2.7], "600 K": [0.0018, 0.018, 0.17, 1.7], "900 K": [0.0012, 0.012, 0.12, 1.2]}, "fermi_level_below_the_valence_band_top_eV": {"300 K": [-0.2, -0.14, -0.08, -0.02], "600 K": [-0.45, -0.33, -0.22, -0.09], "900 K": [-0.72, -0.54, -0.36, -0.18]}, "conductivity_mass_in_electron_masses": {"300 K": [10, 10, 10, 11], "600 K": [16, 16, 16, 17], "900 K": [23, 23, 23, 23]}, "seebeck_mass_in_electron_masses": {"300 K": [16, 16, 16, 16], "600 K": [11, 11, 11, 11], "900 K": [8.5, 8.5, 8.4, 8.2]}, "highest_power_factor_over_relaxation_time_1e10_W_per_m_K2_s": {"300 K": 18, "600 K": 15, "900 K": 12}, "doping_at_that_power_factor_per_cm3": {"300 K": 1e+21, "600 K": 1e+21, "900 K": 1e+21}, "seebeck_coefficient_at_that_power_factor_microvolt_per_K": {"300 K": 259, "600 K": 300, "900 K": 315}, "gap_of_these_bands_eV": 8.58}, "ground_state": {"method": "r²SCAN", "program": "dft", "energy_above_hull_meV_per_atom": 0, "magnetic_order": "none"}, "notes_on_the_results": {"notes": ["The holes are so heavy that they may hop rather than move in bands, which the calculation assumes.", "The bands have a gap of 8.58 eV, against a gap of 8.59 eV without spin–orbit coupling.", "Within 0.3 eV of their top, the valence bands have maxima at Γ (one valley, shared by 2 bands) and at Γ (one valley, 0.03 eV lower).", "The highest power factor is sought among the dopings of 10¹⁷ to 10²¹ per cm³ that give the coefficient the carriers' own sign, and leave the Fermi level within 0.5 eV of the gap. At 300, 600 and 900 K it is still rising at one of those limits."]}, "run_times": {"this_property": ["r²SCAN+SOC single point with band energies, 2 runs (9 atoms, 4×4×4 k-mesh): 7 s (bands at 7 k-points) and 9 s (bands at 20 k-points) on 4 vCPUs (AMD EPYC).", "r²SCAN+SOC single point with band energies (9 atoms, 4×4×4 k-mesh, bands at 38 k-points): 6 s on 16 vCPUs (AMD EPYC).", "BoltzTraP2, band interpolation and Boltzmann transport (9 atoms, 10 bands, 37 irreducible k-points): 7 s on 4 vCPUs (AMD EPYC).", "BoltzTraP2, band interpolation and search for valleys (9 atoms, 10 bands, 37 irreducible k-points): 2 s on 4 vCPUs (AMD EPYC).", "Together these used 3.3 vCPU-minutes."]}}